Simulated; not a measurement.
{"formula": "ZrCo2Pd", "space_group": "P4/mmm", "property": "magnetic ground state among collinear orders", "method": {"name": "r²SCAN", "program": "dft", "known_error": "On metals of V to Ni other than oxides and halides in our tests, it told rightly whether a magnet has a net moment or is an antiferromagnet in 82 of 96, made strong magnets' net moments 14% too large on average, and gave moments to 13 of 22 that have no magnetic order. Its competing phases and elements may have used any of our builds. Put on one zero, their energies agreed within 0.13 meV per atom in nine of ten, but about one magnetic run in fifty ended in another state."}, "notes": ["The moments are spins alone, and a site's is that within a sphere whose radius is about 0.4 of its atom's shortest bond.", "Moments that are too large can reverse the polarisation's sign, as they do in iron.", "r²SCAN puts the magnetic metals Cr, Fe and Co too low in energy beside many of their compounds, so one that has been made can seem unstable, most of all where that element is among its competing phases.", "In our tests r²SCAN made most magnetic metals' net moments too large, a few by over half. A weak moment can be several times too large, and even a large one may not be real."], "caution": "Some of these results are doubtful; see the notes after them.", "structure": {"cell": {"a": 3.824, "c": 3.887}, "sites": [["Zr", "1a", 0, 0, 0], ["Co", "2e", 0, 0.5, 0.5], ["Pd", "1c", 0.5, 0.5, 0]], "relaxed_in": "r²SCAN", "starting_structure": "a calculated one from the Alexandria database"}, "values": {"magnetic_order": "ferromagnetic", "kind_of_order_is_decided_in_this_method": true, "net_moment_μB_per_formula_unit": 1.8, "magnetisation_T": 0.37, "site_moments_μB": {"Zr": -0.35, "Co": 1.36, "Pd": -0.06}, "spin_polarisation_at_fermi_level_percent": -87, "list_of_orders": [{"order": "parallel spins", "energy_meV_per_magnetic_atom": 0}, {"order": "spins opposed in none of the Co–Co pairs at 2.70 Å, none at 3.82 Å and half at 3.88 Å", "energy_meV_per_magnetic_atom": 21}, {"order": "spins opposed in none of the Co–Co pairs at 2.70 Å, none at 3.82 Å and all at 3.88 Å", "energy_meV_per_magnetic_atom": 40}, {"order": "spins opposed in half of the Co–Co pairs at 2.70 Å, half at 3.82 Å and all at 3.88 Å", "energy_meV_per_magnetic_atom": 89}, {"order": "spins opposed in all of the Co–Co pairs at 2.70 Å, none at 3.82 Å and all at 3.88 Å", "energy_meV_per_magnetic_atom": 189}]}, "ground_state": {"method": "r²SCAN", "program": "dft", "energy_above_hull_meV_per_atom": 165}, "notes_on_the_results": {"notes": ["By their coarse meshes of k-points, the list's energies can be several meV off.", "The polarisation is averaged over about 0.1 eV, and is negative since it favours the minority spin.", "The opposed moments on Zr are too small to count in the order's name, and over 0.5 μB they would make it ferrimagnetic.", "This is the lowest state found from 12 collinear starts. The list's distances and energies, per Co, are from rougher runs with fewer k-points, on the structure relaxed from parallel spins. With the two compared states relaxed and with the full k-points, the best other state of short period (spins opposed in none of the pairs at 2.70 Å, none at 3.82 Å and all at 3.88 Å) lies 38 meV per Co higher. An order that turns over less often, as with two layers up and two down, or unevenly, as with one spin in four, lies closer to parallel spins, at +20 meV per Co with the full k-points, but isn't counted as the best other state. The list leaves out further states, from +96 up."]}}